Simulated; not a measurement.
{"formula": "FeCuGe", "space_group": "P4/nmm", "property": "magnetocrystalline anisotropy and orbital moments", "method": {"name": "r²SCAN with spin–orbit coupling, in the projected form, by second variation, summed by tetrahedra", "program": "dft", "known_error": "On 20 ferromagnetic metals in our tests, given their measured structures and orders, it had the measured easy direction for 16 and the anisotropy constant within a factor of two for 10, but another order can reverse its sign. r²SCAN has no unique form for spins that can tilt. On 60 random magnets with small cells, in the DFT code but with smearing, older PAW data and coarser k-meshes, the spin–orbit part in its multicollinear form, which we trust less, differed from the projected form's by a median of 21%, and had the other sign for 6. In the projected form, second variation came within 10% of self-consistent runs for 56 of the 58 of those that had both."}, "notes": ["The anisotropy is for 0 K, and includes the dipolar energy. We haven't tested the orbital moments against measurements.", "The remaining notes are on the crystal's structure and ground state.", "r²SCAN puts the magnetic metals Cr, Fe and Co too low in energy beside many of their compounds, so one that has been made can seem unstable, most of all where that element is among its competing phases.", "r²SCAN can give a metal moments that are too large, or that the real one lacks, and can choose the wrong order."], "structure": {"origin_choice": 2, "cell": {"a": 3.61, "c": 6.13}, "sites": [["Fe", "2a", 0.75, 0.25, 0], ["Cu", "2c", 0.25, 0.25, 0.3094], ["Ge", "2c", 0.25, 0.25, 0.7043]], "relaxed_in": "r²SCAN", "starting_structure": "a calculated one from the Alexandria database"}, "values": {"anisotropy_constant_MJ_per_m3": -0.057, "anisotropy_energy_meV_per_magnetic_atom": -0.014, "easy_plane_at_right_angles_to": "c", "direction_is_clear_of_the_k_point_error": true, "field_that_turns_it_out_of_the_plane_T": 0.22, "spin_magnetisation_T": 0.66, "orbital_moments_μB": {"spins along c": {"Fe": 0.043}, "spins along a": {"Fe": 0.056}}}, "ground_state": {"method": "r²SCAN", "program": "dft", "energy_above_hull_meV_per_atom": 94, "magnetic_order": "ferromagnetic"}, "notes_on_the_results": {"notes": ["Spin–orbit coupling is added to the collinear state by second variation. In r²SCAN the spin moments within atomic spheres are Fe 2.53, Ge −0.08 μB.", "The spins lie in the plane at right angles to c. Along c they cost 0.0143 meV per magnetic atom more, so K = −0.057 MJ/m³, to within about 0.017 from the k-points and how they are summed.", "In meV per magnetic atom, the energy along a less that along c is made of +0.069 from spin–orbit coupling in second variation with smearing, +0.002 from removing the smearing and −0.085 from the dipolar fields between the atoms (without a sample's shape). Half the change in each element's spin–orbit energy is Fe +0.021, Cu +0.067, Ge −0.022. That splits what two elements cause together equally between them, and would add up to the first part if second order were exact.", "Orbital moments are means over a site's atoms, projected on orthogonalised (Löwdin) atomic orbitals, in second variation, and positive where parallel to the atom's spin.", "As a magnet it has no easy axis, and so no magnetic hardness.", "The dipolar part is summed over the spin density of the run without spin–orbit coupling. It leaves out each atom's field on itself, taking an atom to be all the points that lie nearest to it. With touching spheres as the atoms, it would be −0.084 meV per magnetic atom, in place of −0.085.", "In its projected form, r²SCAN sees the spin density only along the direction that is being tested, so a tilt of the spins away from that direction has no exchange field.", "The finest k-mesh has 3,888 points. The directions' energies are summed on it by tetrahedra, which have no smearing but converge more slowly with the k-mesh. The density, the spin and orbital moments and the elements' shares have a Gaussian smearing of 0.1 eV. The PAW data and the cutoff, of 561 eV, are the defaults of the DFT code."]}, "run_times": {"this_property": ["r²SCAN single point (6 atoms, 486 k-points, spin-polarised): 15 s on 4 vCPUs (Intel Xeon).", "NumPy and SciPy, dipolar sum over the spin density: 4 s on 4 vCPUs (Intel Xeon).", "r²SCAN single point with force-theorem magnetic anisotropy, continued from the converged state (6 atoms, 486 k-points, 3,888-point k-mesh for the non-self-consistent bands, spin-polarised): 1.9 min on 4 vCPUs (Intel Xeon).", "Together these used 9.1 vCPU-minutes."]}}